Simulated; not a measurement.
{"formula": "Ba5Nb2O10", "space_group": "Cmc2_1", "property": "relaxed structure and formation energy", "method": {"name": "r²SCAN", "program": "dft", "known_error": "On oxides and halides in our tests, it missed measured formation enthalpies by 0.07 eV per atom and volumes by 1% on average. Its competing phases and elements may have used any of our builds. Put on one zero, their energies agreed within 0.13 meV per atom in nine of ten, but about one magnetic run in fifty ended in another state."}, "notes": ["The hull is built from a list of measured and predicted phases of these elements, in the same method. Most of those were relaxed by a learned potential and then loosely by DFT, which in a few left the potential's cell as it was.", "In our tests the cohesive energies of 22 transition metals missed by 0.4 eV per atom on average, and a compound carries its elements' errors in proportion.", "A label such as Ba1 counts that element's sites, in the structure's order.", "The formation energy is relative to bcc Ba, bcc Nb and O₂ molecules.", "Our list of phases has no other structure of this formula, so none was compared.", "The relaxed crystal is itself among the listed phases, one from the Materials Project.", "In a wide-gap oxide of Ti, V, Nb, Ta, Mo or W, the gap in r²SCAN is typically 0 to 15% below the measured edge of absorption, by our tests."], "values": {"formation_energy_eV_per_atom": -3.092, "energy_above_hull_meV_per_atom": 17, "cohesive_energy_eV_per_atom": 6.12, "band_gap_eV": 3.2, "gap_is_direct": false, "least_direct_gap_eV": 3.24, "density_g_per_cm3": 5.88, "volume_Å3_per_atom": 17.15, "magnetic_order": "none", "dimensions_of_bonding": 3, "is_polar": true, "nearest_neighbours_Å": {"Nb–O": 1.88, "Ba–O": 2.48}, "neighbours": {"Ba1": "8 O at 2.57 to 3.02 Å [2 more O at 3.33 Å]", "Ba2": "10 O at 2.56 to 3.27 Å", "Ba3": "6 O at 2.54 to 2.83 Å [1 more O at 3.53 Å]", "Ba4": "12 O at 2.77 to 3.31 Å [BaO₁₂ anticuboctahedron]", "Ba5": "8 O (4 at 2.48 to 2.75 and 4 at 3.17 to 3.24 Å)", "Nb1 and Nb2": "6 O at 1.88 to 2.25 Å [NbO₆ octahedron, uneven bonds, angles 76 to 100°]", "O1": "5 Ba (1 at 2.56, 2 at 2.57 and 2 at 3.17 Å)", "O2 and O5": "2 Nb at 2.01 to 2.25 Å (87 to 88° apart) and 4 Ba at 2.74 to 3.15 Å", "O3": "1 Nb at 1.88 Å and 5 Ba at 2.74 to 3.31 Å", "O4": "1 Nb at 1.94 Å and 4 Ba (1 at 2.48, 1 at 2.77 and 2 at 3.02 Å)", "O6": "1 Nb at 1.92 Å and 5 Ba (3 at 2.54 to 2.86 and 2 at 3.24 to 3.27 Å)", "O7": "1 Nb at 1.89 Å and 4 Ba (3 at 2.64 to 2.85 and 1 at 3.22 Å)"}, "shortest_distances_of_other_pairs_Å": {"Nb–Nb": 2.93, "Ba–Nb": 3.48, "Ba–Ba": 3.55}, "lowest_mixture_of_other_formulas": [{"formula": "Ba6Nb2O11", "space_group": "P1", "share_of_atoms": 0.559, "formation_energy_eV_per_atom": -3.081, "structure_is_by_analogy": true}, {"formula": "Ba4Nb2O9", "space_group": "P6_3/m", "share_of_atoms": 0.441, "formation_energy_eV_per_atom": -3.145, "structure_is_from": "the Materials Project"}], "energy_above_that_mixture_meV_per_atom": 17}, "structure": {"cell": {"a": 6.045, "b": 10.602, "c": 18.196}, "sites": [["Ba", "4a", 0, -0.0048, 0], ["Ba", "4a", 0, 0.0039, 0.2698], ["Ba", "4a", 0, 0.3111, 0.6572], ["Ba", "4a", 0, 0.3244, 0.8837], ["Ba", "4a", 0, 0.3476, 0.1123], ["Nb", "4a", 0, 0.3408, 0.4664], ["Nb", "4a", 0, 0.3357, 0.3053], ["O", "4a", 0, 0.071, 0.6358], ["O", "4a", 0, 0.1931, 0.397], ["O", "4a", 0, 0.477, 0.2432], ["O", "4a", 0, 0.5127, 0.503], ["O", "8b", 0.2218, 0.4071, 0.3807], ["O", "8b", 0.2289, 0.2373, 0.2602], ["O", "8b", 0.2398, 0.2848, 0.5247]], "relaxed_in": "r²SCAN", "before_relaxation": {"source": "a calculated one from the Materials Project", "space_group": "Cmc2_1", "cell": {"a": 6.157, "b": 10.713, "c": 18.335}, "sites": [["Ba", "4a", 0, 0.0004, 0], ["Ba", "4a", 0, 0.0038, 0.2701], ["Ba", "4a", 0, 0.3077, 0.6535], ["Ba", "4a", 0, 0.3319, 0.8845], ["Ba", "4a", 0, 0.3507, 0.1154], ["Nb", "4a", 0, 0.3309, 0.4652], ["Nb", "4a", 0, 0.3367, 0.3043], ["O", "4a", 0, 0.0629, 0.6353], ["O", "4a", 0, 0.1873, 0.3899], ["O", "4a", 0, 0.4848, 0.2456], ["O", "4a", 0, 0.4935, 0.5138], ["O", "8b", 0.2199, 0.4071, 0.3826], ["O", "8b", 0.2297, 0.2458, 0.2549], ["O", "8b", 0.24, 0.264, 0.5204]]}}, "notes_on_the_results": {"notes": ["DFT reaches this structure both by itself and after a learned potential has taken the relaxation's first steps. No distortion of lower symmetry was looked for, except any that an order of spins or orbitals brings, so the crystal may be unstable against one.", "Through its 6 to 12 O, each Ba shares faces with 4 to 8 Ba and 0 to 6 Nb, edges with 0 to 4 Ba and 0 to 1 Nb, and corners with 6 to 11 Ba and 0 to 4 Nb. Through its 6 O, Nb1 shares faces with 5 Ba and 1 Nb, an edge with 1 Ba, and corners with 7 Ba. Through its 6 O, Nb2 shares faces with 7 Ba and 1 Nb, and corners with 6 Ba.", "No moments survive from a start with parallel spins.", "The band gap is indirect, from a point near k = (0.22, 1, 0) to Γ. The least direct gap lies at Γ. Here k is in the reciprocal axes of the conventional cell."]}, "run_times": {"relaxation_and_ground_state": ["The learned potential PET-MAD, first guess at the structure, which DFT may not use (34 atoms): 21 s on 4 vCPUs (Intel Xeon).", "r²SCAN single point (34 atoms, 24 k-points, spin-polarised): 14 s on 16 vCPUs (AMD EPYC).", "r²SCAN single point, 2 runs (34 atoms): 39 s (16 k-points, spin-polarised) and 51 s (72 k-points) on 4 vCPUs.", "r²SCAN relaxation, 2 runs (34 atoms): 15 s (24 k-points, 6 steps) and 54 s (12 k-points, 7 steps) on 16 vCPUs.", "r²SCAN single point with band energies (34 atoms, 24 k-points, bands at 28 k-points): 21 s on 16 vCPUs (AMD EPYC).", "r²SCAN single point with band energies (34 atoms, 24 k-points, bands at 28 k-points): 99 s on 4 vCPUs (Intel Xeon Platinum 8488C).", "Together these used 42 vCPU-minutes."]}}